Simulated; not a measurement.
{"formula": "BiOBr", "space_group": "P4/nmm", "property": "relaxed structure and ground state", "method": {"name": "PBE+D3", "program": "dft", "in_general": "The crystal is relaxed with density functional theory in a plane-wave PAW code, using PBE+D3, with spin. That is PBE, a GGA functional, with the D3(BJ) correction for dispersion forces. DFT starts from a learned potential's guess (PET-MAD or PET-OMat) where that lies near the starting structure, and from the starting structure too where the guess goes far. A few collinear magnetic orders are tried wherever a moment survives, and the relaxation keeps the starting symmetry unless such an order lowers it. All this is at 0 K, for perfectly ordered crystals, without zero-point energy, spin–orbit coupling or a Hubbard U.", "caveats": ["Spin–orbit coupling, which is left out, may narrow this gap. In our tests on 266 insulators with bismuth, pooled over methods from PBE and r²SCAN to hybrids and G₀W₀, it took 0.45 eV off the gap in the median, and up to 1.7."]}, "structure": {"origin_choice": 2, "cell": {"a": 3.935, "c": 8.141}, "sites": [["Bi", "2c", 0.25, 0.25, 0.155], ["O", "2a", 0.75, 0.25, 0], ["Br", "2c", 0.25, 0.25, 0.6547]], "relaxed_in": "PBE+D3", "starting_structure": "a measured one from the Crystallography Open Database", "before_relaxation": {"space_group": "P4/nmm", "origin_choice": 2, "cell": {"a": 3.916, "c": 8.077}, "sites": [["Bi", "2c", 0.25, 0.25, 0.154], ["O", "2a", 0.75, 0.25, 0], ["Br", "2c", 0.25, 0.25, 0.653]]}}, "values": {"volume_Å3_per_atom": 21.0, "density_g_per_cm3": 8.03, "formation_energy_eV_per_atom": -1.19, "band_gap_eV": 2.17, "least_direct_gap_eV": 2.37, "magnetic_order": "none"}, "measured": ["Measured at an unlisted temperature: a = 3.916 Å and c = 8.077 Å (Wyckoff, Crystal Structures, volume 1, 1963; COD 9009161). The relaxed volume is 1.8% larger. In the measured cell, the relaxed fractional coordinates put every atom within 0.02 Å of its measured place."], "notes_on_the_results": {"notes": ["Relaxed BiOBr: space group P4/nmm, 6 atoms in the primitive cell, 21.00 Å³ per atom, 8.03 g/cm³", "Neighbours: Bi has 4 O at 2.34 Å and 4 Br at 3.18 Å [BiO₄Br₄ square antiprism]. O has 4 Bi at 2.34 Å. Br has 4 Bi at 3.18 Å. The shortest Bi–Bi distance is 3.76 Å.", "The strongest bonds, judged by their lengths, form layers, and the shortest contact between those is Br–Br at 3.75 Å.", "Formation energy: −1.190 eV per atom, from rhombohedral Bi (space group R-3m), O₂ molecules and solid Br₂ (space group Cmce).", "Magnetism: no moments survive from a start with parallel spins.", "Band gap (PBE+D3): 2.17 eV, indirect, from a point near k = (0.4, 0, 0.5) to Z. The least direct gap is 2.37 eV, at Z. Spin–orbit coupling, which is left out, may narrow this gap. In our tests on 266 insulators with bismuth, pooled over methods from PBE and r²SCAN to hybrids and G₀W₀, it took 0.45 eV off the gap in the median, and up to 1.7. Here k is in the reciprocal axes of the conventional cell."]}, "run_times": {"this_calculation": ["PBE+D3 single point (6 atoms, 64 k-points, spin-polarised): 3 s on 4 vCPUs (AMD EPYC).", "PBE+D3 relaxation, 2 runs (6 atoms): 8 s (294 k-points, 4 steps) and 17 s (64 k-points, 8 steps) on 4 vCPUs (AMD EPYC).", "PBE+D3 single point with band energies, 2 runs (6 atoms, 64 k-points): 2 s (bands at 17 k-points) and 3 s (bands at 71 k-points) on 4 vCPUs (AMD EPYC).", "s-dftd3, D3 dispersion energies at several volumes (6 atoms): 1 s on 4 vCPUs (AMD EPYC).", "Together these used 2.3 vCPU-minutes."]}}